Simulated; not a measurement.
{"formula": "Co3Pd4", "space_group": "C2/m", "property": "magnetic moments under pressure", "method": {"name": "r²SCAN, from cells of slightly less and more volume with the shape and atoms relaxed, at 0 K", "program": "dft", "known_error": "In our tests of r²SCAN on three strongly magnetic metals, the net moment's fall with pressure was within 12% of the measured one in two of them, but three times too small in YFe₂, and in 29 crystals whose d ln m/d ln V was 1 or more, another meta-GGA found no magnetic order in half, and typically differed by a factor of two in the rest."}, "notes": ["The remaining notes are on the crystal's structure and ground state.", "r²SCAN puts the magnetic metals Cr, Fe and Co too low in energy beside many of their compounds, so one that has been made can seem unstable, most of all where that element is among its competing phases.", "r²SCAN can give a metal moments that are too large, or that the real one lacks, and can choose the wrong order."], "values": {"log_moment_slope_with_log_volume": 0.01, "hydrostatic_bulk_modulus_GPa": 173}, "structure": {"cell": {"a": 8.381, "b": 3.75, "c": 6.113, "beta": 100.03}, "sites": [["Co", "2a", 0, 0, 0], ["Co", "4i", 0.1498, 0, 0.4314], ["Pd", "4i", 0.2917, 0, 0.853], ["Pd", "4i", 0.4291, 0, 0.292]], "relaxed_in": "r²SCAN", "starting_structure": "a calculated one from the Alexandria database"}, "ground_state": {"method": "r²SCAN", "program": "dft", "energy_above_hull_meV_per_atom": 56, "magnetic_order": "ferromagnetic"}, "notes_on_the_results": {"notes": ["With 2% less and more volume (steps of 0.02 in ln V), and the shape and atoms relaxed, in the same magnetic order, the pressure changes by +3.65 and −3.28 GPa, which is a bulk modulus of 173 GPa. Each 1% of volume changes a by 0.26%, b by 0.35% and c by 0.41%, and the angles too.", "The integral of the spin density's size, which is 1.21 μB per atom, changes by −0.06% when squeezed and by −0.01% when stretched, so d ln m/d ln V is 0.01. The net moment changes by −0.018 and +0.015 μB per formula unit."]}, "run_times": {"this_property": ["r²SCAN relaxation in a fixed cell, 9 runs (7 atoms, 960 k-points, spin-polarised): from 28 s (2 steps) to 57 s (4 steps) on 16 vCPUs (AMD EPYC), summing to 6.5 min."]}}